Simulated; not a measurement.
{"series": "Defects on Te's site in ZnTe, at a charge of −1, as scatterers of heat", "what_changes": "the guest", "about": "These values are gathered from the members' own records, and the series may have further members that aren't given here. A pair of members is compared in the methods that have both. The methods disagree on it if two put it in opposite orders, each by more than any stated margin, and it's otherwise too close to tell if one is within that margin. Signs are counted likewise. A percentage is null where the mean size is within the margin. Agreement between methods doesn't show that they're right.", "quantities": [{"quantity": "the thermal resistivity that 1e20 defects per cm³ add at 300 K, in m K/kW", "methods_and_checks": ["Each value is from VASP's force constants in that method, our T-matrix for one defect, and phono3py's Boltzmann equation, with our own sum over the three lowest branches. HSE06 and PBEsol take part of their force constants from r²SCAN, so the three aren't independent. Scattering by free carriers is left out, and for dopants that give them the measured added resistivity is typically four times r²SCAN's. For other impurities r²SCAN's is typically off by a factor of 1.6, either way. Both missed our pass mark of 1.5. Defects nearly always lower the conductivity, so the tally of signs says little here."], "members": [{"member": "N", "r²SCAN": 24.3, "HSE06": 24.3, "PBEsol": 22.9}, {"member": "P", "r²SCAN": 14.3, "HSE06": 14.3, "PBEsol": 13.0}, {"member": "As", "r²SCAN": 6.06, "HSE06": 6.26, "PBEsol": 5.24}, {"member": "Sb", "r²SCAN": 2.61, "HSE06": 2.86, "PBEsol": 2.79}], "agreement": {"all methods": {"on_each_member's_sign": {"agree": 4, "disagree": 0}, "on_each_pair's_order": {"agree": 6, "disagree": 0}}, "HSE06 against r²SCAN": {"on_each_member's_sign": {"agree": 4, "disagree": 0}, "on_each_pair's_order": {"agree": 6, "disagree": 0}, "mean_difference": 0.113, "mean_absolute_difference_as_percent_of_the_mean_size": 1.0, "mean_absolute_difference_in_changes_between_members_as_percent_of_their_mean_size": 1.3}, "PBEsol against r²SCAN": {"on_each_member's_sign": {"agree": 4, "disagree": 0}, "on_each_pair's_order": {"agree": 6, "disagree": 0}, "mean_difference": -0.835, "mean_absolute_difference_as_percent_of_the_mean_size": 7.8, "mean_absolute_difference_in_changes_between_members_as_percent_of_their_mean_size": 7.1}}}, {"quantity": "the fall in the conductivity, as a mean over directions, at 300 K with 1e20 defects per cm³, in per cent", "methods_and_checks": ["Each value is from VASP's force constants in that method, our T-matrix for one defect, and phono3py's Boltzmann equation, with our own sum over the three lowest branches. HSE06 and PBEsol take part of their force constants from r²SCAN, so the three aren't independent. Scattering by free carriers is left out, and for dopants that give them the measured added resistivity is typically four times r²SCAN's. For other impurities r²SCAN's is typically off by a factor of 1.6, either way. Both missed our pass mark of 1.5. Defects nearly always lower the conductivity, so the tally of signs says little here."], "members": [{"member": "N", "r²SCAN": 30.7, "HSE06": 29.8, "PBEsol": 33.1}, {"member": "P", "r²SCAN": 20.6, "HSE06": 20.0, "PBEsol": 21.9}, {"member": "As", "r²SCAN": 10.0, "HSE06": 9.9, "PBEsol": 10.2}, {"member": "Sb", "r²SCAN": 4.6, "HSE06": 4.8, "PBEsol": 5.7}], "agreement": {"margin": 1.0, "all methods": {"on_each_member's_sign": {"agree": 4, "disagree": 0}, "on_each_pair's_order": {"agree": 6, "disagree": 0}}, "HSE06 against r²SCAN": {"on_each_member's_sign": {"agree": 4, "disagree": 0}, "on_each_pair's_order": {"agree": 6, "disagree": 0}, "mean_difference": -0.35, "mean_absolute_difference_as_percent_of_the_mean_size": 2.7, "mean_absolute_difference_in_changes_between_members_as_percent_of_their_mean_size": 4.3}, "PBEsol against r²SCAN": {"on_each_member's_sign": {"agree": 4, "disagree": 0}, "on_each_pair's_order": {"agree": 6, "disagree": 0}, "mean_difference": 1.25, "mean_absolute_difference_as_percent_of_the_mean_size": 7.6, "mean_absolute_difference_in_changes_between_members_as_percent_of_their_mean_size": 7.6}}}, {"quantity": "the guest's mean stiffness against being moved alone, as a change in per cent from that of the atom that it replaces", "methods_and_checks": ["Each value is from VASP's force constants in that method, our T-matrix for one defect, and phono3py's Boltzmann equation, with our own sum over the three lowest branches. HSE06 and PBEsol take part of their force constants from r²SCAN, so the three aren't independent. Scattering by free carriers is left out, and for dopants that give them the measured added resistivity is typically four times r²SCAN's. For other impurities r²SCAN's is typically off by a factor of 1.6, either way. Both missed our pass mark of 1.5."], "members": [{"member": "N", "r²SCAN": 71.0, "HSE06": 74.0, "PBEsol": 66.0}, {"member": "P", "r²SCAN": 48.0, "HSE06": 48.0, "PBEsol": 44.0}, {"member": "As", "r²SCAN": 41.0, "HSE06": 42.0, "PBEsol": 38.0}, {"member": "Sb", "r²SCAN": 37.0, "HSE06": 38.0, "PBEsol": 34.0}], "agreement": {"margin": 2.0, "all methods": {"on_each_member's_sign": {"agree": 4, "disagree": 0}, "on_each_pair's_order": {"agree": 6, "disagree": 0}}, "HSE06 against r²SCAN": {"on_each_member's_sign": {"agree": 4, "disagree": 0}, "on_each_pair's_order": {"agree": 6, "disagree": 0}, "mean_difference": 1.25, "mean_absolute_difference_as_percent_of_the_mean_size": 2.5, "mean_absolute_difference_in_changes_between_members_as_percent_of_their_mean_size": 8.3}, "PBEsol against r²SCAN": {"on_each_member's_sign": {"agree": 4, "disagree": 0}, "on_each_pair's_order": {"agree": 6, "disagree": 0}, "mean_difference": -3.75, "mean_absolute_difference_as_percent_of_the_mean_size": 7.6, "mean_absolute_difference_in_changes_between_members_as_percent_of_their_mean_size": 6.4}}}]}